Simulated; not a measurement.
{"formula": "Li4P2S6", "space_group": "P-3m1", "property": "band gap", "method": {"name": "HSE06, without phonons or spin–orbit coupling, but for the values that name the coupling", "program": "dft", "known_error": "In our tests on 150 semiconductors to which it gave 1 to 4 eV, HSE06 missed the measured gap by 0.3 eV on average, and was up to about 1 eV too narrow in ionic ones."}, "notes": ["HSE06's band edges were sought on its k-mesh, at points where the ground state's bands lie at or near their edges, and where its own levels pointed to a narrower gap. So a place that symmetry doesn't fix is usually taken from those bands, and is only rough.", "Coordinates of k are in the reciprocal axes of the conventional cell."], "caution": "The crystal's structure or ground state is in some doubt; see the notes after the results.", "structure": {"cell": {"a": 10.541, "c": 6.608}, "sites": [["Li", "6g", 0.3331, 0, 0], ["Li", "6h", 0.3335, 0, 0.5], ["P", "2c", 0, 0, 0.3302], ["P", "2d", "1/3", "2/3", 0.1654], ["P", "2d", "1/3", "2/3", 0.8239], ["S", "6i", 0.1082, 0.8918, 0.7412], ["S", "6i", 0.2253, 0.7747, 0.2392], ["S", "6i", 0.4416, 0.5584, 0.7534]], "relaxed_in": "r²SCAN", "starting_structure": "a calculated one from the Materials Cloud three-dimensional crystals database, as copied in the data set Massive Atomic Diversity"}, "values": {"band_gap_eV": 3.72, "gap_type": "indirect", "valence_top_at": "Γ", "conduction_bottom_at": "near k = (0, 0, 0.29)", "least_direct_gap_eV": 3.76, "least_direct_gap_at": "near k = (0, 0, 0.05)", "band_gap_with_spin_orbit_eV": 3.72}, "measured": ["Measured on Li4P2S6 (trigonal P321): band gap 3.74 eV (powder, diffuse reflectance spectroscopy)."], "ground_state": {"method": "r²SCAN", "program": "dft", "energy_above_hull_meV_per_atom": 0, "band_gap_eV": 3.06, "magnetic_order": "none"}, "notes_on_the_results": {"notes": ["At their nearest, the two edges' k-points lie 0.27 Å⁻¹ apart.", "Spin–orbit coupling doesn't change the gap in r²SCAN on this structure, and so is taken not to change HSE06's.", "The remaining notes are on the crystal's structure and ground state.", "Learned potentials relaxed some other structures of this formula and put them higher, and DFT didn't calculate them, so one may still be lower."]}, "run_times": {"this_property": ["HSE06 single point with band energies (36 atoms, 9 k-points, bands at 6 k-points): 35 s on 16 vCPUs (AMD EPYC).", "r²SCAN+SOC single point with band energies (36 atoms, 18 k-points, with a search for the band edges over many further k-points): 23 s on 16 vCPUs (AMD EPYC).", "Together these used 15 vCPU-minutes.", "Of these, the runs added for a study of the band edges with spin–orbit coupling (methods run: r²SCAN+SOC) used 6.1 vCPU-minutes.", "A calculation may also rest on runs that weren't added for it."]}}